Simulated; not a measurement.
{"material": "amorphous Al₂Si₂O₇ on monolayer WS₂", "family": "amorphous insulators on monolayer channels", "design": {"channel": "WS2", "host": "Al", "guest": "Si", "share": 0.5, "nitrogen": 0}, "what": "band alignment of amorphous Al₂Si₂O₇ and monolayer WS₂, as the mean of 16 stacks", "method": "A stack is periodic, with one perfect trigonal prismatic sheet of 12 formula units between the two faces of a film of the insulator. The film was melted and quenched alone by the learned potential PET-MAD, with every mass set to 25 u, and four hydrogens on each face, which extra anions balance (two H₂O in an oxide). Restraints kept it within 21 Å, the anions apart, and each hydrogen on an anion near its face. That potential, with D3's dispersion, laid the sheet on the film and set the stack's height. Then r²SCAN+rVV10 relaxed its atoms for up to about eight steps at Γ, and r²SCAN at one other k-point lined up the sheet and the film's middle by the potentials at their atoms. The insulator's edges are medians over 6 cells of the glass alone, which PET-MAD quenched and r²SCAN relaxed. They are from PBE0 with 1/ε∞ of exact exchange, in one snapshot of PET-MAD's zero-point and 300 K vibrations. The sheet is cut from the 2H crystal, as r²SCAN+rVV10 relaxes that. Its edges are the free sheet's in HSE06, each moved as spin–orbit coupling moves r²SCAN's. The code is our DFT code, but for the crystal, the spin–orbit shifts and the glass's ε∞, which are VASP's. The optical permittivity is from r²SCAN in VASP.", "check_against_measurements": {"summary": "This method failed its check, against 20 barriers for holes by photoemission on MoS₂ and WS₂ of one or more layers. A change of insulator was 1.31 eV off (root mean square), where 0.5 was allowed and predicting no change gives 1.28. The values were 1.0 eV off, and the worst, one each of TiO₂ and ZnO, 2.5 eV. Three changes of channel on silica were 0.95 eV off, against 0.57. Six conduction edges by internal photoemission were from 0.4 eV too low to 1.4 eV too high. These figures are from before hydrogen was tethered to the anions in the melt. The channel's gap, which the barrier for electrons subtracts, is unchecked, as are the density, the permittivity and the bonds.", "properties": {}}, "caveats": ["The barriers rest on the dipoles of the film's faces, which the potential and the assumed amount of hydrogen set, and the standard errors leave that out. The potential feels no long-range field, and nothing keeps a film unpolarised. So a stack's barriers are for the film's middle, between faces whose own can differ by 2 eV. An insulator that is grown on a sheet may meet it quite differently, and its screening of the sheet's gap isn't included.", "A stack has a gap if r²SCAN gives it over 0.3 eV at its one k-point. The others are averaged in, and the mean is unsound if they are the majority.", "By our own rule, a cell is partly crystallised if its cations' strongest Bragg peak is over half a perfect crystal's. Glassy ones have 0.15 to 0.4 of it, and some lie between.", "The hybrid's gaps of these glasses can miss those of real films by about 2 eV either way. Silica's is 9.9 eV against a measured 8.9 (Afanas'ev and Stesmans, 2000).", "The quick quench leaves defects in some films, such as molecules of water, or silicon with under four anions."], "against_photoemission": "This very pair wasn't compared. In the check's Al₂O₃ on monolayer WS₂, the barrier for holes is 0.32 eV above one group's measured value. In the check's SiO₂ on monolayer WS₂, the barrier for holes is 0.97 eV above one group's measured value. In the check's SiO₂ on multilayer WS₂, the insulator's conduction edge over the channel's valence edge is 0.59 eV above one group's measured value, and the barrier for holes is 0.85 eV above one group's measured value. This design may miss by another amount.", "percent_of_stacks_with_a_gap": 100.0, "channel_gap_ev": 2.09, "values": {"electron_barrier_ev": 2.26, "hole_barrier_ev": 4.204, "insulator_gap_ev": 8.554, "density_g_cm3": 2.375, "optical_permittivity": 2.264}, "standard_errors_of_sampling": {"electron_barrier_ev": 0.189, "hole_barrier_ev": 0.192, "insulator_gap_ev": 0.087, "density_g_cm3": 0.045, "optical_permittivity": 0.028}, "standard_deviation_between_stacks_ev": 0.739, "with_the_glass_edges_from": {"r2scan": {"electron_barrier_ev": 1.155, "hole_barrier_ev": 1.734}, "hse06": {"electron_barrier_ev": 1.392, "hole_barrier_ev": 2.603}, "dielectric_dependent_pbe0_at_rest": {"electron_barrier_ev": 2.382, "hole_barrier_ev": 4.306}}, "partly_crystallised_but_counted_with_the_rest": {"stacks": "0 of 16", "cells_of_the_glass": "0 of 6"}, "estimate_for_four_sheets": {"how": "No such stack was calculated. Four free sheets' edges are placed by the potentials at their outermost sheet's atoms, in the monolayer's line-up. They are from a 6×6 k-mesh, which can widen the gap by about 0.1 eV.", "electron_barrier_ev": 2.295, "hole_barrier_ev": 4.585, "channel_gap_ev": 1.674}, "definitions": "The barrier for holes is the channel's valence edge less the insulator's, and that for electrons is the insulator's conduction edge less the channel's. By our own rule, the glass's valence edge passes over one filled level for every 20 anions, which in oxides usually puts it 0.2 to 0.7 eV under the highest, and with nitrogen can put it further. Its conduction edge passes over up to as many empty levels that are spread over fewer than ten atoms.", "run_times": ["r²SCAN and HSE06 on the channel in our DFT code, 2 runs (3 to 12 atoms): 22 to 28 s each on 16 vCPUs (AMD EPYC, Intel Xeon).", "melt, quench and vibrations of the glass with PET-MAD, 6 runs (121 atoms): 1,973 to 2,787 s each on 4 vCPUs (AMD EPYC).", "r²SCAN relaxation of the glass in our DFT code, 6 runs (121 atoms): 88 to 274 s each on 16 vCPUs (AMD EPYC).", "levels of the glass in our DFT code, once with HSE06 and twice with dielectric-dependent PBE0, 6 runs (121 atoms): 221 to 248 s each on 16 vCPUs (AMD EPYC).", "melt and quench of the film with PET-MAD, 16 runs (144 atoms): 880 to 1,830 s each on 4 vCPUs (AMD EPYC, Intel Xeon).", "relaxation of the sheet on the film with PET-MAD and D3, 16 runs (180 atoms): 445 to 787 s each on 4 vCPUs (AMD EPYC).", "r²SCAN+rVV10 relaxation of the stack in our DFT code, 16 runs (180 atoms): 59 to 213 s each on 16 vCPUs (AMD EPYC, Intel Xeon)."]}